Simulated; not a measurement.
{"formula": "Ca2MgSb2", "space_group": "Cmc2_1", "property": "refractive index and optical absorption", "method": {"name": "r²SCAN+rVV10 by independent particles, moved to HSE06's gap, without excitons, local fields, phonons or spin–orbit coupling", "program": "dft", "known_error": "In our tests on 54 crystals with direct gaps over 1.2 eV, it missed the refractive index measured below the gap by 3% on average, while Abbe numbers were about a quarter too high, and absorption near the edge was often only half the measured."}, "notes": ["If p, d or f levels of Sb form a band edge, spin–orbit coupling mixes them, which can brighten a weak or forbidden transition, though not one that parity forbids, and can shrink the spread between polarisations.", "The onsets share the error of HSE06's gap. In our tests on 150 semiconductors to which it gave 1 to 4 eV, HSE06 missed the measured gap by 0.3 eV on average, and was up to about 1 eV too narrow in ionic ones.", "Coordinates of k are in the reciprocal axes of the conventional cell.", "The remaining notes are on the crystal's structure and ground state.", "Without spin–orbit coupling, a narrow gap in r²SCAN+rVV10 of a compound of Sb, Te, Hg or Tl can be too wide as well as too narrow.", "With spin–orbit coupling a gap in r²SCAN+rVV10 is usually too narrow, so it needn't be nearer the real one than the gap without."], "caution": "Some of these results are doubtful; see the notes after them.", "structure": {"cell": {"a": 4.631, "b": 17.309, "c": 7.39}, "sites": [["Ca", "4a", 0, 0.0254, 0], ["Ca", "4a", 0, 0.1987, 0.3209], ["Mg", "4a", 0, 0.4013, 0.1663], ["Sb", "4a", 0, 0.177, 0.767], ["Sb", "4a", 0, 0.4349, 0.7834]], "relaxed_in": "r²SCAN+rVV10", "starting_structure": "a calculated one from the Open Quantum Materials Database"}, "values": {"refractive_index_at_long_wavelengths": 3.05, "electronic_permittivity": 9.28, "refractive_index_at_589_nm": 3.72, "refractive_index_at_589_nm_by_polarisation": {"along a": 3.71, "along b": 3.84, "along c": 3.62}, "birefringence_at_long_wavelengths": 0.083, "birefringence_at_589_nm": 0.218, "abbe_number": null, "onset_of_direct_absorption_at_1_per_μm_eV": 1.75, "onset_above_band_gap_eV": 0.74, "onset_of_direct_absorption_at_10_per_μm_eV": 2.5, "direct_absorption_at_589_nm_per_μm": 2.6, "efficiency_of_an_ideal_solar_cell_0.5_μm_thick_by_direct_absorption_percent": 15.8}, "ground_state": {"method": "r²SCAN+rVV10", "program": "dft", "energy_above_hull_meV_per_atom": 0, "magnetic_order": "none"}, "notes_on_the_results": {"notes": ["Every transition is moved up by 0.22 eV, which makes the least direct gap 1.34 eV, as in HSE06. The band gap in HSE06 is 1.01 eV, and without phonons nothing is absorbed between the two.", "The transition across r²SCAN+rVV10's least direct gap, at a point near k = (0, 0.5, 0), is weak: its Kane energy 2|p|²/m is 0.14 eV, as a mean over polarisations (0.00 along a, 0.10 along b and 0.33 along c). The first transition at that point whose mean Kane energy is 1 eV or more lies 1.15 eV higher.", "Direct absorption that is under 1 per μm, but can still matter in a thick piece, begins at the least direct gap of 1.34 eV.", "Some polarisation reaches 1 per μm at 1.71 eV, and at 1.81 eV all of them do, a spread of 0.10 eV. By axis, it is first reached at 1.74 eV along a, 1.81 eV along b and 1.71 eV along c.", "Up to 8 eV, the mean ε₂, smoothed, has a peak of 18 at 3.5 eV.", "Light of 589 nm lies above the direct gap, so the index there is the real part of a complex one, which we haven't tested and which can change fast with the wavelength. The mean index rises by 0.9375 from 656 to 486 nm, for an Abbe number of 2.9, which doesn't count, since the crystal absorbs at or near those wavelengths.", "Sunlight (AM1.5G) offers 47.8 mA/cm² above the band gap of 1.01 eV, of which a film 500 nm thick on a mirror, with no reflection at its front, absorbs 24.5 by direct transitions. With only the radiative loss of a perfect absorber with that gap, a film's efficiency would be 15.8%. With so indirect a gap a real film also absorbs with a phonon's help, as silicon does, and could be far more efficient.", "Spin–orbit coupling, which is left out, narrows the least direct gap by 0.11 eV, and may move the onsets by as much."]}, "run_times": {"this_property": ["HSE06 single point with band energies (10 atoms, 48 k-points, bands at 2 k-points): 37 s on 16 vCPUs (AMD EPYC).", "r²SCAN+rVV10 single point with independent-particle optics, 2 runs (10 atoms, 144 k-points): 48 s (1 k-point for the optics, 37 empty bands) and 12 min (73 empty bands) on 4 vCPUs (AMD EPYC).", "Together these used 60 vCPU-minutes."]}}